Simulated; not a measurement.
{"property": "hyperfine couplings of a paramagnetic defect, as ESR and ENDOR would see them", "host": "4H-SiC", "formula": "SiC", "defect": "Cl on a site of C next to Ga on a site of Si", "symbol": "Cl_C–Ga_Si", "charge": -1, "spin_S": "1/2", "lies_on": "the hexagonal site of C and the hexagonal site of Si", "method": "Every coupling is calculated by DFT, and not measured, in the plane-wave PAW program VASP 6.6.1 (a patched build), with the tensors as in Szász, Hornos, Marsman and Gali (Phys. Rev. B 88, 075202). Each is under its method's name: the screened hybrid HSE06; DD-PBE0, an unscreened hybrid with a share of 1/ε∞ = 0.151 of exact exchange (with ε∞ from r²SCAN in our DFT code); the meta-GGA r²SCAN; or the GGA PBEsol. With less exact exchange a trapped carrier tends to spread further. The cell has 160 sites, on r²SCAN's lattice from our DFT code, with the Γ point alone, a cutoff of 405 eV and the PAW files C, Cl_GW, Ga_d_GW and Si_GW. The starting structure and the spin came from an earlier search over sites, shapes and spins, in r²SCAN and HSE06 in our DFT code. HSE06 relaxed it at that spin, aiming at forces under 0.05 eV/Å. Each method was then made self-consistent at that one structure and spin, from HSE06's orbitals. To show the one k-point's error, which is probably smaller in the hybrids, PBEsol was also run on a 2×2×2 Monkhorst–Pack mesh. The contact term includes VASP's perturbative term for the core's polarisation at C, which VASP finds with a GGA's potential in every method. It leaves out the frozen core's polarisation at Cl, Ga and Si. The calculation is scalar-relativistic, with no spin–orbit coupling, and so has no g shift and no orbital term. It has no vibrations either. Nuclear spins, moments and abundances are from EasySpin's table, after Stone (IAEA INDC(NDS)-0658 and 0650).", "lab_check": "For nuclei other than transition-metal guests' own, the method passed its check against 73 measured couplings of 45 centres: HSE06's median error in a coupling's size was 7%, with 65 within 30%. DD-PBE0's was 7%, r²SCAN's 10% and PBEsol's 19%. HSE06's median error in 16 measured quadrupole couplings' sizes was 8%, and 58 of 71 centres had the point group of their source's model. Signs weren't checked, and many of the measured values were read from abstracts or from others' tables. Another 8 measured centres have no finished calculation.", "known_error": "In tests in HSE06 on a few centres, the largest coupling of the atom with the most spin changed by up to 7% in a cell twice as large (5 centres, in SiC, AlN, Si₃N₄ and HfO₂), by up to 3% with a higher cutoff and finer grids (9 centres), and by under 1% when relaxed further (10). In the first two of those tests, weaker couplings changed by up to 11% and 6%. All of those were at the Γ point. For five more centres in smaller cells of InGaZnO₄, In₂O₃ and ZnO, three of them at a mean-value point, the higher cutoff and finer grids changed none by over 4%. In narrower gaps the spin reaches further, and the errors are larger: for Se⁺ in Si, in PBEsol, 512 sites on a mesh changed the nearest Si's coupling by about 20%, and a weaker one by over a factor of two. Each PAW file was tested on a few small radicals or free ions, against all-electron X2C in PySCF in the same functional, with the coupling's operator by our own code. Each isotope below has VASP's error in a for the worst test with s-like spin, and for the worst with pure p or d spin, whose a comes from polarisation alone, where there was such a test. Those errors are percentages of the all-electron HSE06 value, and a positive one lies on the side away from zero. With p or d spin, much of r²SCAN's and PBEsol's difference from HSE06 in a is this error in the core's treatment, so b and the atoms' spins compare the functionals more fairly. The field gradients weren't tested in that way. Quadrupole couplings of B, Zn, Ga, Ge and In may be somewhat off. Searching 61 defects again, with three times the random moves, found a lower state at 7 of their 183 stable charges (4%).", "definitions": "Couplings are for H = S·A·I, with the state's whole spin S, and include the sign of the isotope's magnetic moment. The isotropic part a is the contact term. The axial part b is half of the dipolar principal value of largest size, so an axial tensor has a + 2b along its axis and a − b across it. At g = 2, 28.0 MHz splits a line by 1 mT. Vzz is the electric field gradient's principal value of largest size, and η is |Vxx − Vyy|/|Vzz|. In the methods other than HSE06, b and Vzz are from the principal values whose axes lie nearest to HSE06's. An atom's spin is the net spin, in electrons, of all the space that is nearer to it than to any other atom, so a vacancy's is shared among its neighbours. The parts by angular momentum are those within its PAW sphere, which misses much of a diffuse orbital and can take in some of a neighbour's. Places are in Å from the defect's middle. They and the axes are in the Cartesian frame of the primitive cell below. A small v is a vacancy.", "structure_in_HSE06": {"in_words": "One Ga lies 0.32 Å from a 4-fold site of Si, with 3 C at 1.93 to 1.94 Å and 1 Cl at 2.32 Å. One Cl lies on a 4-fold site of C, with 3 Si at 2.15 to 2.59 Å and 1 Ga at 2.32 Å. Those two atoms are 2.32 Å apart. Of the host's other atoms, these have drawn together: Si–Si from 3.08 to 2.49 Å, Si–Si from 3.08 to 2.48 Å and Si–Si from 3.08 to 2.48 Å.", "atoms_as_element_x_y_z_spin": ["Ga 0.01 0.00 -1.16 0.00", "Cl -0.01 0.00 1.16 0.02", "C 0.00 -1.90 -1.52 0.00", "C -1.65 0.94 -1.52 0.00", "C 1.66 0.95 -1.52 0.00", "Si -1.79 1.03 1.78 0.00", "Si 2.03 1.17 1.88 0.31", "Si 0.00 -2.46 1.93 0.02"]}, "spin_on_all_atoms_by_element": {"HSE06": {"C": 0.32, "Cl": 0.02, "Ga": 0.0, "Si": 0.66}, "DD-PBE0": {"C": 0.32, "Cl": 0.02, "Ga": 0.0, "Si": 0.66}, "r²SCAN": {"C": 0.32, "Cl": 0.02, "Ga": 0.0, "Si": 0.66}, "PBEsol": {"C": 0.34, "Cl": 0.02, "Ga": 0.0, "Si": 0.64}, "PBEsol on the mesh": {"C": 0.34, "Cl": 0.02, "Ga": 0.0, "Si": 0.64}}, "isotopes": {"³⁵Cl": {"I": "3/2", "γ/2π_MHz/T": 4.177, "Q_barn": -0.0817, "natural_abundance_percent": 75.78, "tests_on_radicals": {"with s-like spin": {"all_electron_a_in_HSE06_MHz": 75.1, "VASP's_error_percent": {"HSE06": 2, "r²SCAN": -10, "PBEsol": 9}}, "with pure p spin": {"all_electron_a_in_HSE06_MHz": -17.0, "VASP's_error_percent": {"HSE06": -28, "r²SCAN": 82, "PBEsol": -97}}, "VASP's_error_in_b_in_HSE06_percent": 0}}, "⁶⁹Ga": {"I": "3/2", "γ/2π_MHz/T": 10.248, "Q_barn": 0.171, "natural_abundance_percent": 60.108, "tests_on_radicals": {"with s-like spin": {"all_electron_a_in_HSE06_MHz": 1783, "VASP's_error_percent": {"HSE06": -1, "r²SCAN": -3, "PBEsol": 0}}, "with pure p spin": {"all_electron_a_in_HSE06_MHz": -310, "VASP's_error_percent": {"HSE06": 22, "r²SCAN": 31, "PBEsol": 5}}, "VASP's_error_in_b_in_HSE06_percent": -2}}, "²⁹Si": {"I": "1/2", "γ/2π_MHz/T": -8.465, "natural_abundance_percent": 4.6832, "tests_on_radicals": {"with s-like spin": {"all_electron_a_in_HSE06_MHz": -416, "VASP's_error_percent": {"HSE06": 1, "r²SCAN": -5, "PBEsol": 2}}, "with pure p spin": {"all_electron_a_in_HSE06_MHz": -145, "VASP's_error_percent": {"HSE06": 3, "r²SCAN": -15, "PBEsol": 8}}, "VASP's_error_in_b_in_HSE06_percent": -1}}, "¹³C": {"I": "1/2", "γ/2π_MHz/T": 10.708, "natural_abundance_percent": 1.07, "tests_on_radicals": {"with s-like spin": {"all_electron_a_in_HSE06_MHz": 288, "VASP's_error_percent": {"HSE06": 1, "r²SCAN": 9, "PBEsol": 5}}, "with pure p spin": {"all_electron_a_in_HSE06_MHz": 83.2, "VASP's_error_percent": {"HSE06": 5, "r²SCAN": 40, "PBEsol": 19}}, "VASP's_error_in_b_in_HSE06_percent": 3}}}, "about_the_shells": "No symmetry was imposed on the runs. The approximate point group has those of the crystal's operations that keep the nearby atoms within 0.07 Å (0.2 Å in a flexible network, if its bonds match), and the main spins and their couplings within 15%, in HSE06 or on a mesh if one was run. Spins and tensors are averaged over it, since the supercell and its k-point often have less symmetry than the defect. Where they split like nuclei by more than that, the group found is too low. A shell is the nuclei of one element that lie about as far from the defect's middle and whose principal values match within about 5% of the largest, by symmetry or by chance. Its values are their mean, and its place, neighbours and axis are those of one of them. Only the defect's own atoms, those with the most spin and the most strongly coupled are given, and none that lies nearly as close to the defect's image in the next cell. The values are for one frozen structure, whose spin can be gathered on fewer atoms than ESR finds. A real centre that hops or tunnels between like distortions shows their average, and one on another of the host's sites may differ.", "approximate_point_group": "C1", "shells": [{"nucleus": "³⁵Cl", "count": 1, "role": "the defect's own", "place_Å": "-0.01 0.00 1.16", "from_the_nearest_atom_with_the_most_spin_Å": 2.45, "neighbours": "2 Si at 2.15 to 2.45 Å and 1 Ga at 2.32 Å", "spin_on_each_atom": {"HSE06": 0.019, "DD-PBE0": 0.019, "r²SCAN": 0.018, "PBEsol": 0.018, "PBEsol on the mesh": 0.019}, "spin_in_its_sphere_in_HSE06": {"s": 0.002, "p": 0.01, "d": 0.003}, "isotropic_a_MHz": {"PBEsol": 10.8, "PBEsol on the mesh": 15.4}, "axial_b_MHz": {"HSE06": 2.69, "DD-PBE0": 2.66, "r²SCAN": 2.49, "PBEsol": 2.46, "PBEsol on the mesh": 2.53}, "principal_values_in_HSE06_MHz": [23.6, 15.8, 15.2], "axis_of_b_in_HSE06": "0.64 0.67 0.39", "quadrupole_coupling_eQVzz/h_MHz": {"HSE06": -17.8, "DD-PBE0": -17.5, "r²SCAN": -17.2, "PBEsol": -16.3, "PBEsol on the mesh": -16.9}, "η_in_HSE06": 0.63}, {"nucleus": "⁶⁹Ga", "count": 1, "role": "the defect's own", "place_Å": "0.01 0.00 -1.16", "from_the_nearest_atom_with_the_most_spin_Å": 3.83, "neighbours": "3 C at 1.93 to 1.94 Å and 1 Cl at 2.32 Å", "spin_on_each_atom": {"HSE06": 0.0, "DD-PBE0": 0.0, "r²SCAN": 0.0, "PBEsol": 0.0, "PBEsol on the mesh": 0.001}, "isotropic_a_MHz": {"HSE06": -0.45, "DD-PBE0": -0.43, "r²SCAN": -0.35, "PBEsol": -0.45, "PBEsol on the mesh": -0.14}, "axial_b_MHz": {"HSE06": 0.07, "DD-PBE0": 0.06, "r²SCAN": 0.07, "PBEsol": 0.05, "PBEsol on the mesh": 0.06}, "principal_values_in_HSE06_MHz": [-0.56, -0.48, -0.32], "axis_of_b_in_HSE06": "0.57 0.58 0.58", "quadrupole_coupling_eQVzz/h_MHz": {"HSE06": 95.3, "DD-PBE0": 94.4, "r²SCAN": 94.5, "PBEsol": 91.9, "PBEsol on the mesh": 91.5}, "η_in_HSE06": 0.04}, {"nucleus": "²⁹Si", "count": 1, "role": "the one with the most spin in HSE06", "place_Å": "2.03 1.17 1.88", "neighbours": "3 C at 1.83 to 1.84 Å, 1 Cl at 2.45 Å and 3 Si at 2.63 to 2.64 Å", "spin_on_each_atom": {"HSE06": 0.309, "DD-PBE0": 0.292, "r²SCAN": 0.304, "PBEsol": 0.234, "PBEsol on the mesh": 0.237}, "spin_in_its_sphere_in_HSE06": {"s": 0.014, "p": 0.125, "d": 0.017}, "isotropic_a_MHz": {"HSE06": -107, "DD-PBE0": -96.7, "r²SCAN": -121, "PBEsol": -77.0, "PBEsol on the mesh": -72.7}, "axial_b_MHz": {"HSE06": -43.3, "DD-PBE0": -41.2, "r²SCAN": -41.7, "PBEsol": -33.5, "PBEsol on the mesh": -34.3}, "principal_values_in_HSE06_MHz": [-194, -63.8, -63.7], "axis_of_b_in_HSE06": "0.82 0.46 0.33"}, {"nucleus": "²⁹Si", "count": 1, "place_Å": "4.65 0.91 1.69", "from_the_nearest_atom_with_the_most_spin_Å": 2.64, "neighbours": "4 C at 1.88 to 1.89 Å and 1 Si at 2.64 Å", "spin_on_each_atom": {"HSE06": 0.057, "DD-PBE0": 0.055, "r²SCAN": 0.054, "PBEsol": 0.048, "PBEsol on the mesh": 0.048}, "spin_in_its_sphere_in_HSE06": {"s": 0.003, "p": 0.002, "d": 0.014}, "isotropic_a_MHz": {"HSE06": -31.8, "DD-PBE0": -32.3, "r²SCAN": -28.4, "PBEsol": -33.0, "PBEsol on the mesh": -28.2}, "axial_b_MHz": {"HSE06": -1.16, "DD-PBE0": -1.2, "r²SCAN": -1.05, "PBEsol": -1.24, "PBEsol on the mesh": -1.27}, "principal_values_in_HSE06_MHz": [-34.1, -30.7, -30.6], "axis_of_b_in_HSE06": "-0.48 0.66 0.57"}, {"nucleus": "¹³C", "count": 1, "place_Å": "1.54 0.89 3.63", "from_the_nearest_atom_with_the_most_spin_Å": 1.84, "neighbours": "4 Si at 1.84 to 1.89 Å", "spin_on_each_atom": {"HSE06": 0.035, "DD-PBE0": 0.034, "r²SCAN": 0.034, "PBEsol": 0.031, "PBEsol on the mesh": 0.031}, "spin_in_its_sphere_in_HSE06": {"s": 0.003, "p": 0.01}, "isotropic_a_MHz": {"r²SCAN": 26.4, "PBEsol": 15.4, "PBEsol on the mesh": 21.0}, "core's_part_of_a_in_HSE06_MHz": -1.62, "axial_b_MHz": {"HSE06": 2.94, "DD-PBE0": 2.88, "r²SCAN": 3.02, "PBEsol": 2.56, "PBEsol on the mesh": 2.45}, "principal_values_in_HSE06_MHz": [28.3, 19.6, 19.3], "axis_of_b_in_HSE06": "0.75 0.51 -0.42"}, {"nucleus": "¹³C", "count": 1, "place_Å": "1.54 2.72 1.03", "from_the_nearest_atom_with_the_most_spin_Å": 1.83, "neighbours": "4 Si at 1.83 to 1.89 Å", "spin_on_each_atom": {"HSE06": 0.034, "DD-PBE0": 0.033, "r²SCAN": 0.033, "PBEsol": 0.03, "PBEsol on the mesh": 0.029}, "spin_in_its_sphere_in_HSE06": {"s": 0.003, "p": 0.01}, "isotropic_a_MHz": {"HSE06": 22.5, "DD-PBE0": 21.4, "r²SCAN": 26.3, "PBEsol": 17.6, "PBEsol on the mesh": 17.6}, "core's_part_of_a_in_HSE06_MHz": -1.56, "axial_b_MHz": {"HSE06": 2.88, "DD-PBE0": 2.79, "r²SCAN": 2.98, "PBEsol": 2.43, "PBEsol on the mesh": 2.28}, "principal_values_in_HSE06_MHz": [28.2, 19.7, 19.5], "axis_of_b_in_HSE06": "0.74 -0.22 0.64"}, {"nucleus": "¹³C", "count": 1, "place_Å": "3.09 5.34 1.05", "from_the_nearest_atom_with_the_most_spin_Å": 4.38, "neighbours": "4 Si at 1.87 to 1.90 Å", "spin_on_each_atom": {"HSE06": 0.015, "DD-PBE0": 0.015, "r²SCAN": 0.015, "PBEsol": 0.015, "PBEsol on the mesh": 0.014}, "spin_in_its_sphere_in_HSE06": {"s": 0.003, "p": 0.007}, "isotropic_a_MHz": {"HSE06": 23.5, "DD-PBE0": 23.9, "r²SCAN": 23.8, "PBEsol": 24.6, "PBEsol on the mesh": 20.2}, "core's_part_of_a_in_HSE06_MHz": -0.89, "axial_b_MHz": {"HSE06": 1.37, "DD-PBE0": 1.35, "r²SCAN": 1.36, "PBEsol": 1.23, "PBEsol on the mesh": 1.21}, "principal_values_in_HSE06_MHz": [26.2, 22.1, 22.1], "axis_of_b_in_HSE06": "0.00 0.80 -0.60"}, {"nucleus": "²⁹Si", "count": 1, "caution": "Some of these results are doubtful; see the notes after them.", "place_Å": "3.11 3.56 1.69", "from_the_nearest_atom_with_the_most_spin_Å": 2.63, "neighbours": "4 C at 1.89 Å and 1 Si at 2.63 Å", "spin_on_each_atom": {"HSE06": 0.06, "DD-PBE0": 0.059, "r²SCAN": 0.058, "PBEsol": 0.052, "PBEsol on the mesh": 0.05}, "spin_in_its_sphere_in_HSE06": {"s": 0.002, "p": 0.002, "d": 0.015}, "isotropic_a_MHz": {"HSE06": -20.7, "DD-PBE0": -21.0, "r²SCAN": -17.8, "PBEsol": -21.3, "PBEsol on the mesh": -12.9}, "axial_b_MHz": {"HSE06": -1.5, "DD-PBE0": -1.58, "r²SCAN": -1.33, "PBEsol": -1.68, "PBEsol on the mesh": -1.68}, "principal_values_in_HSE06_MHz": [-23.7, -19.3, -19.1], "axis_of_b_in_HSE06": "-0.11 0.90 -0.42", "notes_on_the_results": {"caution": ["Between the one k-point and the mesh, PBEsol differs by over a third in this shell's largest hyperfine coupling, so every method is rough there."]}}], "agreement_between_methods": {"about": "Each is against HSE06. The overlap is 1 − Σ|s − s′|/Σ(|s| + |s′|) over all atoms, and is 1 where their spins are the same. The counts and the mean are over the shells above that have a principal value of 5 MHz or more in HSE06, and the mean is of the changes' sizes, in the principal value whose axis lies nearest to that of HSE06's largest.", "DD-PBE0": {"overlap_of_the_atoms'_spins": 0.97, "shells_with_the_same_sign_of_a": "7 of 7", "same_strongest_shell": true, "mean_change_in_the_largest_principal_value_percent": 5}, "r²SCAN": {"overlap_of_the_atoms'_spins": 0.98, "shells_with_the_same_sign_of_a": "7 of 7", "same_strongest_shell": true, "mean_change_in_the_largest_principal_value_percent": 10}, "PBEsol": {"overlap_of_the_atoms'_spins": 0.87, "shells_with_the_same_sign_of_a": "7 of 7", "same_strongest_shell": true, "mean_change_in_the_largest_principal_value_percent": 17}}, "host_crystal": {"space_group": "P6_3mc", "primitive_cell_Å": ["3.0779 0.0000 0.0000", "-1.5390 2.6655 0.0000", "0.0000 0.0000 10.0772"], "supercell_matrix": [[0, 4, 0], [2, -1, -1], [-5, -2, 0]], "nearest_image_Å": 12.3}, "run_times": ["a rough start in PBEsol or PBEsol+U, an HSE06 relaxation, and the couplings in HSE06 and then in the three other methods, and in PBEsol on a mesh, in VASP (160 atoms): 4,689 s on 16 vCPUs (AMD EPYC)."]}